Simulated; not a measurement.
{"formula": "Y2Ag2GeSi", "space_group": "P-6m2", "property": "relaxed structure and formation energy", "method": {"name": "r²SCAN", "program": "dft", "known_error": "On alloys and other crystals with few anions or none in our tests, it missed measured formation enthalpies by 0.05 eV per atom and volumes by 1.5% on average. Its competing phases and elements may have used any of our builds. Put on one zero, their energies agreed within 0.13 meV per atom in nine of ten, but about one magnetic run in fifty ended in another state."}, "notes": ["A learned potential took the relaxation's first steps, and DFT finished it. No distortion of lower symmetry was looked for, except any that an order of spins or orbitals brings, so the crystal may be unstable against one.", "The hull is built from a list of measured and predicted phases of these elements, in the same method. Most of those were relaxed by a learned potential and then loosely by DFT, which in a few left the potential's cell as it was.", "In our tests the cohesive energies of 22 transition metals missed by 0.4 eV per atom on average, and a compound carries its elements' errors in proportion.", "The states at the Fermi level are averaged over about 0.1 eV.", "A label such as Ag1 counts that element's sites, in the structure's order.", "The formation energy is relative to hcp Y (ferromagnetic in r²SCAN, unlike the real metal; the moments lower that metal by about 40 meV per Y atom), fcc Ag, diamond Ge and diamond Si.", "Our list of phases has no other structure of this formula, so none was compared."], "values": {"formation_energy_eV_per_atom": -0.616, "energy_above_hull_meV_per_atom": 67, "cohesive_energy_eV_per_atom": 4.37, "band_gap_eV": 0.0, "states_at_fermi_level_per_eV_per_atom": 0.23, "unenhanced_sommerfeld_coefficient_mJ_per_K2_per_mol_of_atoms": 0.55, "density_g_per_cm3": 6.51, "volume_Å3_per_atom": 21.01, "magnetic_order": "none", "dimensions_of_bonding": 3, "is_polar": false, "nearest_neighbours_Å": {"Ag–Ge": 2.54, "Ag–Si": 2.54, "Y–Ag": 3.15}, "neighbours": {"Y": "6 Ag (3 at 3.15 and 3 at 3.17 Å), 3 Si at 3.15 Å, 3 Ge at 3.17 Å and 2 Y at 3.75 and 3.79 Å", "Ag1": "3 Si at 2.54 Å and 6 Y at 3.15 Å", "Ag2": "3 Ge at 2.54 Å and 6 Y at 3.17 Å", "Ge": "3 Ag at 2.54 Å and 6 Y at 3.17 Å", "Si": "3 Ag at 2.54 Å and 6 Y at 3.15 Å"}, "lowest_mixture_of_other_formulas": [{"formula": "Y3Ag3Ge2Si", "space_group": "P-62m", "share_of_atoms": 0.75, "formation_energy_eV_per_atom": -0.697, "structure_is_from": "OQMD"}, {"formula": "YAgSi", "space_group": "P-62m", "share_of_atoms": 0.25, "formation_energy_eV_per_atom": -0.641, "structure_is_from": "the Materials Project"}], "energy_above_that_mixture_meV_per_atom": 67}, "structure": {"cell": {"a": 4.396, "c": 7.533}, "sites": [["Y", "2g", 0, 0, 0.2487], ["Ag", "1c", "1/3", "2/3", 0], ["Ag", "1f", "2/3", "1/3", 0.5], ["Ge", "1d", "1/3", "2/3", 0.5], ["Si", "1e", "2/3", "1/3", 0]], "relaxed_in": "r²SCAN", "before_relaxation": {"source": "a calculated one from the Open Quantum Materials Database", "space_group": "P-6m2", "cell": {"a": 4.435, "c": 7.48}, "sites": [["Y", "2g", 0, 0, 0.2482], ["Ag", "1c", "1/3", "2/3", 0], ["Ag", "1f", "2/3", "1/3", 0.5], ["Ge", "1d", "1/3", "2/3", 0.5], ["Si", "1e", "2/3", "1/3", 0]]}}, "notes_on_the_results": {"notes": ["No lower state came from starting with parallel spins.", "Its electrons could fill whole bands, but these overlap the next by at least 1.19 eV."]}, "run_times": {"relaxation_and_ground_state": ["The learned potential PET-MAD, first guess at the structure, which DFT may not use (6 atoms): 15 s on 4 vCPUs (AMD EPYC).", "r²SCAN single point, 5 runs (6 atoms): from 9 s (320 k-points, light settings) to 15 s (320 k-points, spin-polarised, light settings) on 4 vCPUs (AMD EPYC), summing to 61 s.", "r²SCAN relaxation (6 atoms, 405 k-points, 5 steps): 15 s on 4 vCPUs (AMD EPYC).", "r²SCAN single point with band energies (6 atoms, 486 k-points, bands at 155 k-points): 19 s on 4 vCPUs (AMD EPYC).", "Together these used 7.3 vCPU-minutes."]}}